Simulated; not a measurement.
{"formula": "In2O3", "crystal": "In2O3", "space_group": "Ia-3", "property": "how much a point defect lowers the lattice thermal conductivity", "of": {"defect": "Mg between the atoms", "charge": 2, "unpaired_electrons": 0, "masses_amu": {"Mg": 24.3}, "1e20_per_cm3_as_percent_of_the_atoms": 0.13}, "series": ["Defects between the atoms in In2O3, at a charge of +2, as scatterers of heat", "Mg between the atoms in In2O3, at each charge, as a scatterer of heat", "Mg between the atoms in different crystals, at a charge of +2, as a scatterer of heat"], "method": {"programs": "VASP 6.6.1 for the forces, phono3py 4.13 for three-phonon scattering and the Boltzmann equation, FourPhonon 1.3 for four-phonon scattering, and our own scripts for the sum over the three lowest branches, isotope scattering (by Tamura's formula), relaxations, force constants and T-matrix", "steps": ["The defect's spin and starting structure were taken from a separate search of ours in VASP, among several structures. By that search's energies in r²SCAN, set against HSE06's band edges, this is its stable charge for Fermi levels from 0 to 2.51 eV above the valence-band top, in a gap of 2.61 eV.", "It was relaxed in r²SCAN in supercells of 80 and 160 sites, and from r²SCAN's structure in HSE06 and in PBEsol in 80, each at that method's own lattice constants, in a uniform background charge. Its distances and stretching constants are given for the large supercell in r²SCAN, and for the small one in the other two.", "In each of those, force constants were calculated for the guest and its first neighbours, and for any far-moved or spin-bearing atoms and their neighbours, by moves of ±0.02 Å, with symmetry used for equivalent atoms. HSE06 and PBEsol take the change from the small supercell to the large one from r²SCAN. Further out, to about 9 Å, the change in the force constants comes from the defect's strain and the pure crystal's third-order constants.", "Each phonon's rate of scattering is the T-matrix's, which holds to all orders for one defect in an endless crystal (after Mingo and others, 2010). It's averaged over the defect's orientations, multiplied by the concentration, and added to the phonon's other rates. A rate that is given for a frequency is a weighted mean over the phonons within about 12% of it, each scaled to it as the fourth power (or within about 20% and as the square, for the pure crystal's). So near a sharp resonance it can be far from the rate at that very frequency. Mass and bonds interfere, so their separate parts don't add up to the whole. A resonance here is a frequency at which one scattering channel's phase shift rises through an odd multiple of π/2, where that channel scatters as strongly as it can. It may be sharp or very broad, and is counted only if the shift goes on by at least 0.1π before it falls back. The shifts are found with the crystal's spectrum smoothed over about 0.2% of its highest frequency, so a resonance that needs a sharper feature of that spectrum, such as a flat band's edge, isn't counted. In 200 tests on coarser grids of frequencies and wavevectors, 96% gave the same result within 3%. In the others the lowest resonance moved by up to 60%, or was found on only one grid.", "The pure crystal was relaxed in each method, at 0 K and with no thermal expansion. HSE06's was relaxed in r²SCAN with the hybrid's change in the forces and stress added, as found in a supercell of 80 atoms.", "Its harmonic force constants come from moving each atom by ±0.02 Å, in r²SCAN in a supercell of 160 atoms. HSE06's and PBEsol's are those, plus the method's own difference from r²SCAN in 80 atoms. Each supercell has one k-point, away from Γ, and a cutoff of 420 eV. The dipoles' long-range part has VASP's Born charges in PBEsol, and the electronic permittivity in r²SCAN from our DFT code. It's multiplied by 1.06 in HSE06 and 0.88 in PBEsol, as fitted to their distant force constants.", "Its third- and fourth-order constants were fitted to the forces in small, randomly shaken supercells, in r²SCAN and in PBEsol. HSE06 has no fit of its own. It takes r²SCAN's, with the third order multiplied by 1.03, the ratio of the two methods' cubic forces in one shaken supercell.", "The conductivity is the lattice's alone, with three-phonon, four-phonon and natural isotope scattering, and is a mean over directions unless one is named. Relaxation times were summed over a mesh of 343 wavevectors, except in the three lowest branches, which our own script summed over 6,000 distinct ones that crowd towards Γ. There the three- and four-phonon rates are interpolated, with the three-phonon ones near Γ calculated on meshes two and four times as fine. For longer waves than were calculated, both are taken to fall as the square of the frequency. What the full solution of the Boltzmann equation adds to the relaxation times' result was taken from a mesh of 125 wavevectors, and the tunnelling between branches was added."], "known_error": "This method missed our pass mark against measurements at 300 K. For 11 impurities that give few free carriers, r²SCAN's added thermal resistivity is typically off by a factor of 1.6, either way, where the mark was 1.5. The worst three are off by 2.5 to 3, and the conductivity itself typically by 22%. Of 21 pairs of their samples that differ clearly, 15 are in the right order. A twelfth impurity gave no result. No oxide or interstitial is in that check. It's much worse for dopants that give free carriers. For five in Si, 3C-SiC and GaN, the measured added resistivity is typically four times r²SCAN's, and can be far more, probably because the carriers' own scattering is left out. So these values aren't those of a crystal with that many free carriers. The change in the force constants is cut off beyond the nearest atoms, in every method alike. Against r²SCAN's own forces for a frozen sound wave, on ten dopants, that put the bonds' part of the scattering off by about 10% in the middle of the acoustic band, and by a typical factor of 1.5 (2.7 at worst) at the lowest frequencies tested, either way. Against published calculations of 12 defects, r²SCAN's added resistivity is within 40% for nine. For three shallow dopants it's about two to four times smaller than theirs, which we haven't explained."}, "results": {"r²SCAN": {"mean_conductivity_at_300_K_without_free_carriers_W_per_m_K": {"pure": 12.9, "1e17 per cm³": 12.9, "1e18 per cm³": 12.9, "1e19 per cm³": 12.6, "1e20 per cm³": 11.1, "1e21 per cm³": 7.12}, "defects_per_cm3_that_lower_it_by": {"a tenth": 6.2e+19, "half": "over 1e21"}, "with_1e20_defects_per_cm3": {"fall_at_300_K_percent": 14, "added_thermal_resistivity_at_300_K_m_K_per_kW": 13, "conductivity_at_300_K_with_part_of_the_scattering_W_per_m_K": {"the change of the bonds alone, as if the guest had no mass": 11.1}, "other_conductivities_W_per_m_K": {"at 200 K": {"pure": 22.4, "with_defects": 17.6}, "at 400 K": {"pure": 9.29, "with_defects": 8.32}, "at 600 K": {"pure": 6.12, "with_defects": 5.71}, "with boundaries that limit free paths to 20 nm, at 300 K": {"pure": 3.85, "with_defects": 3.34}, "with boundaries that limit free paths to 100 nm, at 300 K": {"pure": 6.41, "with_defects": 5.35}, "with boundaries that limit free paths to 1000 nm, at 300 K": {"pure": 10.1, "with_defects": 8.5}}, "below_which_half_of_the_heat_is_carried_by_relaxation_times_at_300_K": {"frequency_THz": {"pure": 1.6}, "free_path_nm": {"pure": 140}}, "mean_scattering_rates_of_phonons_at_300_K_per_ns": {"0.5 THz": {"by_the_defects": 0.021, "by_their_bonds_alone": 0.02, "in_the_pure_crystal": 4.0}, "1 THz": {"by_the_defects": 0.43, "by_their_bonds_alone": 0.43, "in_the_pure_crystal": 14}, "1.5 THz": {"by_the_defects": 3.0, "by_their_bonds_alone": 3.0, "in_the_pure_crystal": 30}, "2 THz": {"by_the_defects": 14, "by_their_bonds_alone": 14, "in_the_pure_crystal": 52}, "3 THz": {"by_the_defects": 99, "by_their_bonds_alone": 90, "in_the_pure_crystal": 110}, "4 THz": {"by_the_defects": 110, "by_their_bonds_alone": 110, "in_the_pure_crystal": 190}}}, "lowest_resonance": "none up to 4.8 THz, below which over 90% of the pure crystal's heat is carried", "the_guest's_neighbours": [{"to": "3 O", "distance_Å": 2.08}, {"to": "3 O", "distance_Å": 2.21, "stretching_constant_eV_per_Å2": -0.3}, {"to": "1 In", "distance_Å": 2.64, "stretching_constant_eV_per_Å2": 5.9}, {"to": "3 In", "distance_Å": 2.66, "stretching_constant_eV_per_Å2": 5.7}], "principal_stiffnesses_against_moving_that_atom_alone_eV_per_Å2": {"Mg": [10.3, 10.3, 11.7]}}, "HSE06": {"mean_conductivity_at_300_K_without_free_carriers_W_per_m_K": {"pure": 12.3, "1e17 per cm³": 12.3, "1e18 per cm³": 12.3, "1e19 per cm³": 12.0, "1e20 per cm³": 10.5, "1e21 per cm³": 6.68}, "defects_per_cm3_that_lower_it_by": {"a tenth": 6e+19, "half": "over 1e21"}, "with_1e20_defects_per_cm3": {"fall_at_300_K_percent": 14, "added_thermal_resistivity_at_300_K_m_K_per_kW": 14, "conductivity_at_300_K_with_part_of_the_scattering_W_per_m_K": {"the change of the bonds alone, as if the guest had no mass": 10.6}, "other_conductivities_W_per_m_K": {"at 200 K": {"pure": 21.1, "with_defects": 16.5}, "at 400 K": {"pure": 8.93, "with_defects": 7.97}, "at 600 K": {"pure": 5.99, "with_defects": 5.57}, "with boundaries that limit free paths to 20 nm, at 300 K": {"pure": 3.85, "with_defects": 3.33}, "with boundaries that limit free paths to 100 nm, at 300 K": {"pure": 6.29, "with_defects": 5.24}, "with boundaries that limit free paths to 1000 nm, at 300 K": {"pure": 9.77, "with_defects": 8.16}}, "below_which_half_of_the_heat_is_carried_by_relaxation_times_at_300_K": {"frequency_THz": {"pure": 1.6}, "free_path_nm": {"pure": 130}}, "mean_scattering_rates_of_phonons_at_300_K_per_ns": {"0.5 THz": {"by_the_defects": 0.025, "by_their_bonds_alone": 0.025, "in_the_pure_crystal": 4.2}, "1 THz": {"by_the_defects": 0.51, "by_their_bonds_alone": 0.51, "in_the_pure_crystal": 14}, "1.5 THz": {"by_the_defects": 3.6, "by_their_bonds_alone": 3.6, "in_the_pure_crystal": 32}, "2 THz": {"by_the_defects": 17, "by_their_bonds_alone": 16, "in_the_pure_crystal": 55}, "3 THz": {"by_the_defects": 110, "by_their_bonds_alone": 100, "in_the_pure_crystal": 120}, "4 THz": {"by_the_defects": 120, "by_their_bonds_alone": 120, "in_the_pure_crystal": 210}}}, "lowest_resonance": "none up to 4.8 THz, below which over 90% of the pure crystal's heat is carried", "the_guest's_neighbours": [{"to": "3 O"}, {"to": "3 O", "stretching_constant_eV_per_Å2": -0.7}, {"to": "1 In", "distance_Å": 2.63, "stretching_constant_eV_per_Å2": 6.1}, {"to": "3 In", "distance_Å": 2.66, "stretching_constant_eV_per_Å2": 5.8}], "principal_stiffnesses_against_moving_that_atom_alone_eV_per_Å2": {"Mg": [10.5, 10.5, 12.1]}}, "PBEsol": {"mean_conductivity_at_300_K_without_free_carriers_W_per_m_K": {"pure": 12.2, "1e17 per cm³": 12.2, "1e18 per cm³": 12.2, "1e19 per cm³": 11.9, "1e20 per cm³": 10.4, "1e21 per cm³": 6.67}, "defects_per_cm3_that_lower_it_by": {"a tenth": 6e+19, "half": "over 1e21"}, "with_1e20_defects_per_cm3": {"fall_at_300_K_percent": 15, "added_thermal_resistivity_at_300_K_m_K_per_kW": 14, "conductivity_at_300_K_with_part_of_the_scattering_W_per_m_K": {"the change of the bonds alone, as if the guest had no mass": 10.5}, "other_conductivities_W_per_m_K": {"at 200 K": {"pure": 21.1, "with_defects": 16.4}, "at 400 K": {"pure": 8.81, "with_defects": 7.86}, "at 600 K": {"pure": 5.85, "with_defects": 5.44}, "with boundaries that limit free paths to 20 nm, at 300 K": {"pure": 3.67, "with_defects": 3.17}, "with boundaries that limit free paths to 100 nm, at 300 K": {"pure": 6.1, "with_defects": 5.07}, "with boundaries that limit free paths to 1000 nm, at 300 K": {"pure": 9.62, "with_defects": 8.01}}, "below_which_half_of_the_heat_is_carried_by_relaxation_times_at_300_K": {"frequency_THz": {"pure": 1.5}, "free_path_nm": {"pure": 130}}, "mean_scattering_rates_of_phonons_at_300_K_per_ns": {"0.5 THz": {"by_the_defects": 0.025, "by_their_bonds_alone": 0.025, "in_the_pure_crystal": 4.2}, "1 THz": {"by_the_defects": 0.52, "by_their_bonds_alone": 0.52, "in_the_pure_crystal": 14}, "1.5 THz": {"by_the_defects": 3.8, "by_their_bonds_alone": 3.8, "in_the_pure_crystal": 31}, "2 THz": {"by_the_defects": 19, "by_their_bonds_alone": 18, "in_the_pure_crystal": 56}, "3 THz": {"by_the_defects": 110, "by_their_bonds_alone": 100, "in_the_pure_crystal": 120}, "4 THz": {"by_the_defects": 110, "by_their_bonds_alone": 110, "in_the_pure_crystal": 190}}}, "lowest_resonance": "none up to 4.6 THz, below which over 90% of the pure crystal's heat is carried", "the_guest's_neighbours": [{"to": "3 O"}, {"to": "3 O", "stretching_constant_eV_per_Å2": -0.4}, {"to": "1 In", "distance_Å": 2.64, "stretching_constant_eV_per_Å2": 5.6}, {"to": "3 In", "distance_Å": 2.67, "stretching_constant_eV_per_Å2": 5.4}], "principal_stiffnesses_against_moving_that_atom_alone_eV_per_Å2": {"Mg": [9.9, 9.9, 11.2]}}}, "structure": {"host": {"cell_in_Å": {"r²SCAN": {"a": 10.176}, "HSE06": {"a": 10.151}, "PBEsol": {"a": 10.17}}, "sites_in_r²SCAN": [["In", "8a", 0.0, 0.0, 0.0], ["In", "24d", 0.2838, 0.0, 0.25], ["O", "48e", 0.0954, 0.1402, 0.6321]], "starting_structure": "a measured one from the Crystallography Open Database"}, "the_guest's_place_in_r²SCAN_as_fractions_of_the_cell": [0.123, 0.123, 0.123], "nearby_atoms_in_r²SCAN_in_Å_from_the_guest_with_x_along_a_and_y_in_the_plane_of_a_and_b": [["Mg", 0.0, 0.0, 0.0], ["O", -2.08, 0.09, 0.07], ["O", 0.07, -2.08, 0.09], ["O", 0.09, 0.07, -2.08], ["O", -0.23, 2.2, 0.09], ["O", 0.09, -0.23, 2.2], ["O", 2.2, 0.09, -0.23], ["In", -1.52, -1.52, -1.52], ["In", 1.76, -1.4, 1.43], ["In", 1.43, 1.76, -1.4], ["In", -1.4, 1.43, 1.76]]}, "notes": {"on all the methods": ["These values are for this defect alone, spread at random, with no clusters or precipitates. The higher concentrations may be far more than the crystal can dissolve.", "A charged defect comes with free carriers or with other defects that balance its charge, and their own scattering is left out, as is any heat that carriers conduct. For a shallow dopant, the free carriers can scatter more than the dopant does.", "The charge's pull on the ions is included only within the supercell. In 16 tests in r²SCAN, carrying it on to 11 Å by Coulomb's law typically raised the added resistivity by about 10% (from −4 to +21%), so it's probably a little low here, unless other charges screen that pull. The rates at the lowest frequencies typically rose by half, and at most nearly threefold, while some others fell. In 56 more tests it moved the lowest resonance by over 10% in about a tenth, and at most by a factor of two.", "Spin–orbit coupling is left out.", "In r²SCAN, the added resistivity at 1e20 per cm³ changes by 3.1% without the finest mesh of wavevectors, by relaxation times.", "The pure crystal's own force constants and scattering rates were calculated once beforehand, in 3,267 core-hours, which the runs below leave out.", "VASP prints its BRMIX warning once in a charged cell's first, rough run, since that starts from neutral atoms' density. That one is harmless."]}, "run_times": ["r²SCAN relaxation in VASP (81 atoms): 1,019 s on 16 vCPUs (AMD EPYC).", "r²SCAN force constants in VASP, 2 runs (81 atoms): 2,823 to 3,119 s each on 16 vCPUs (AMD EPYC).", "the change in the force constants, and the supercell's stability, 4 runs: 2 to 3 s each on 4 vCPUs (AMD EPYC, Intel Xeon).", "r²SCAN relaxation in VASP, 2 runs (161 atoms): 452 to 2,209 s each on 32 vCPUs (AMD EPYC, Intel Xeon).", "r²SCAN force constants in VASP, 6 runs (161 atoms): 2,555 to 4,311 s each on 32 vCPUs (AMD EPYC, Intel Xeon).", "the T-matrix, and the Boltzmann equation in phono3py, 3 runs: 268 to 329 s each on 16 vCPUs (AMD EPYC, Intel Xeon).", "the scattering's phase shifts, for any resonances, 3 runs: 102 to 120 s each on 16 vCPUs (AMD EPYC).", "HSE06 relaxation in VASP (81 atoms): 781 s on 32 vCPUs (Intel Xeon).", "HSE06 force constants in VASP, 6 runs (81 atoms): 1,152 to 2,167 s each on 32 vCPUs (AMD EPYC, Intel Xeon).", "PBEsol relaxation in VASP (81 atoms): 227 s on 16 vCPUs (AMD EPYC).", "PBEsol force constants in VASP (81 atoms): 1,669 s on 16 vCPUs (Intel Xeon)."]}